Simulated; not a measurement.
{"formula": "Ag2Te", "space_group": "P2_1/c", "property": "relaxed structure and ground state", "method": {"name": "r²SCAN+D3", "program": "dft", "in_general": "The crystal is relaxed with density functional theory in a plane-wave PAW code, using r²SCAN+D3, with spin. That is r²SCAN, a meta-GGA functional, with the D3(BJ) correction for dispersion forces. DFT starts from a learned potential's guess (PET-MAD or PET-OMat) where that lies near the starting structure, and from the starting structure too where the guess goes far. A few collinear magnetic orders are tried wherever a moment survives, and the relaxation keeps the starting symmetry unless such an order lowers it. All this is at 0 K, for perfectly ordered crystals, without zero-point energy, spin–orbit coupling or a Hubbard U. D3 adds an attraction between pairs of atoms, whose strength goes by their elements and their numbers of neighbours. It is used with Becke–Johnson damping and without its three-body term. D4 has one, but its pair terms differ too, since they depend on charges and have other fitted numbers. In the binding between layers, chains or molecules, that difference outweighed the triples in about half of 38 crystals that we compared. For some elements the pairs' strength can change abruptly with the number of neighbours, which put steps of up to 75 meV per atom in the energies of their measured crystals as we scaled the cells. Such steps turned up with Cr, Mn, Fe, Co, Ni, Ge, Mo, Tc, Ru, Pd, In, Sn, W, Re, Tl and Pb, though seldom with some of them."}, "values": {"volume_Å3_per_atom": 22.41, "density_g_per_cm3": 8.48, "formation_energy_eV_per_atom": -0.082, "band_gap_eV": 0.0, "magnetic_order": "none"}, "structure": {"cell": {"a": 7.955, "b": 4.438, "c": 9.024, "beta": 122.42}, "sites": [["Ag", "4e", 0.0315, 0.1241, 0.1574], ["Ag", "4e", 0.3328, 0.6453, 0.3449], ["Te", "4e", 0.2743, 0.1454, 0.5331]], "relaxed_in": "r²SCAN+D3", "starting_structure": "a measured one from the Crystallography Open Database", "before_relaxation": {"space_group": "P2_1/c", "cell": {"a": 8.058, "b": 4.468, "c": 8.977, "beta": 123.03}, "sites": [["Ag", "4e", 0.0188, 0.1507, 0.1478], ["Ag", "4e", 0.3327, 0.6617, 0.337], ["Te", "4e", 0.2718, 0.1584, 0.5293]]}}, "measured": ["Measured at 295 K: a = 8.058 Å, b = 4.468 Å, c = 8.977 Å and β = 123.03° (Acta Crystallographica C, 1993; COD 2001429). The relaxed volume is 0.8% smaller. In the measured cell, the relaxed fractional coordinates put every atom within 0.15 Å of its measured place."], "notes_on_the_results": {"notes": ["Relaxed Ag₂Te: space group P2_1/c, 12 atoms in the primitive cell, 22.41 Å³ per atom, 8.48 g/cm³", "Neighbours: Ag1 has 6 Ag at 2.83 to 3.10 Å and 4 Te at 2.87 to 3.12 Å. Ag2 has 4 Te (1 at 2.86, 1 at 2.90 and 2 at 2.98 Å) and 4 Ag at 2.89 to 3.10 Å. Te has 8 Ag at 2.86 to 3.12 Å.", "Formation energy: −0.082 eV per atom, from fcc Ag (space group Fm-3m) and trigonal Te (space group P3_121).", "Magnetism: no moments. No lower state came from starting with parallel spins.", "Band gap (r²SCAN+D3): none, as the valence and conduction bands overlap, by at least 0.09 eV. The density of states at the Fermi level, averaged over about 0.1 eV, is under 0.02 per eV per atom."]}, "run_times": {"this_calculation": ["r²SCAN+D3 single point, 2 runs (12 atoms): 14 s (120 k-points, light settings) and 27 s (32 k-points, spin-polarised) on 4 vCPUs (AMD EPYC).", "r²SCAN+D3 single point, 3 runs (12 atoms): from 13 s (336 k-points) to 22 s (120 k-points, spin-polarised, light settings) on 16 vCPUs, summing to 54 s.", "r²SCAN+D3 relaxation (12 atoms, 140 k-points, 6 steps): 50 s on 16 vCPUs (AMD EPYC).", "r²SCAN+D3 single point with band energies, 3 runs (12 atoms, 168 k-points): from 9 s (bands at 20 k-points) to 21 s (bands at 226 k-points) on 16 vCPUs, summing to 45 s.", "s-dftd3, D3 dispersion energies at several volumes (12 atoms): 1 s on 4 vCPUs (AMD EPYC).", "Together these used 43 vCPU-minutes."]}}